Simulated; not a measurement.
{"material": "YSe on Si(111)", "family": "metallic compounds on silicon and germanium", "design": {"semiconductor": "Si", "face": "(111)", "contact": "YSe"}, "name": "YSe on Si(111)", "semiconductor": "Si", "semiconductor_face": "(111)", "contact": "YSe", "contact_structure": "relaxed from COD 1538958", "contact_space_group": "Fm-3m", "spin": "none, so any magnetic order is left out", "terminating_element": null, "segregated_element": null, "method": "Periodic cells of alternating semiconductor and contact, each with two interfaces and its own orientation of the contact, which takes the strain. The learned potential PET-MAD chose each cell's endings and arrangement. Our DFT code then relaxed all but the semiconductor's middle in r²SCAN (PAW, 480 eV). A barrier joins r²SCAN's Fermi level to the bulk's HSE06 band edges through the electrostatic potential in that middle, with spin–orbit coupling in the valence edge. It and the interface energy are means of the cell's two interfaces. The interface energy is against the bulk semiconductor and the strained contact, whose strain energy is the learned potential's, at the chemical potentials given, which are in the middle of any range that is left free, and against the pure element for any added atoms. That with no reservoir has each cell at the potentials that favour it least, of those that the two crystals allow. A relaxation has settled once its forces are under 0.12 eV/Å and the next step promises under 0.03 eV, or once they are under 0.35 eV/Å and two steps have gained under 0.03 eV.", "check_against_measurements": {"summary": "This method failed its comparison with measurements on such contacts. Against published barriers of 12 compound contacts on Si and Ge, half of them sputtered nitrides and most with one reading, it was 0.30 eV off (root mean square). The difference between two contacts was 0.36 eV off, which is worse than the 0.26 eV of predicting none, and had the right sign in only 7 of 18 pairs that differ by 0.2 eV or more. Three of the nitrides, including the worst miss, had an amorphous layer at the interface, which the calculation lacks, but it fails without them too. SiGe and interface energies are unchecked. So these values are this method's, and aren't known to be a real contact's.", "properties": {}}, "notes": ["every interface is clean and at 0 K; the search lets the outer 3 to 4 Å of each crystal mix, which for a reactive metal can take up most or all of the contact, as that may be only 11 Å thick", "the search is short and can miss the lowest arrangement, and the barriers have no image lowering or band bending", "the k-mesh is shifted to leave out the zone's centre, so states at a band's very edge aren't sampled; a negative barrier means that the Fermi level lies in the band, and its size is rough", "VASP supplied the band edges' small steps from the k-mesh to the true extrema, and the spin–orbit shift"], "electron_barrier_eV": 0.27, "hole_barrier_eV": 0.85, "hse06_band_gap_eV": 1.12, "interface_energy_J_per_m2": 0.33, "interface_energy_with_no_reservoir_J_per_m2": 0.68, "values_are": "means over the cells", "cells_without_a_result": 0, "barrier_standard_error_eV": 0.08, "barrier_standard_error_is": "from the 0.14 eV by which such a contact's cells usually scatter", "chemical_potentials_against_the_elements_eV": {"Si": 0.0, "Y": -2.03, "Se": -2.03}, "cells": [{"contact_face": "(111)", "contact_strains_percent": [-5.5, -5.5], "area_angstrom2": 38.4, "formula": "Se12Si48Y13", "electron_barrier_eV": 0.36, "hole_barrier_eV": 0.76, "interface_energy_J_per_m2": 0.23, "k_mesh": [6, 6, 1], "largest_force_eV_per_angstrom": 0.06, "relaxation_settled": true, "thickest_mixed_layer_angstrom": 0.0, "contact_atoms": 25, "contact_atoms_over_3.6_angstrom_from_the_semiconductors": 21, "structure_from_the_learned_potential": {"lattice_angstrom": [[0.0, 6.662, 0.0], [-5.77, -3.331, 0.0], [1.907, 1.103, 41.17]], "species": ["Se", "Se", "Se", "Y", "Y", "Si", "Si", "Si", "Si", "Si", "Si", "Si", "Si", "Si", "Si", "Si", "Si", "Si", "Si", "Si", "Si", "Si", "Si", "Si", "Si", "Si", "Si", "Si", "Si", "Si", "Si", "Si", "Si", "Si", "Si", "Si", "Si", "Si", "Si", "Si", "Si", "Si", "Si", "Si", "Si", "Si", "Si", "Si", "Si", "Si", "Si", "Si", "Si", "Y", "Y", "Se", "Se", "Se", "Y", "Y", "Y", "Se", "Se", "Se", "Y", "Y", "Y", "Se", "Se", "Se", "Y", "Y", "Y"], "cartesian_positions_angstrom": [[-1.917, 1.153, -15.266], [-3.806, 4.425, -15.266], [-0.027, 4.426, -15.267], [-3.842, 0.002, -13.49], [-5.764, 3.334, -13.492], [-5.731, -1.127, -11.505], [-3.866, 2.205, -11.503], [-1.913, -1.078, -11.506], [-1.914, 3.332, -10.717], [-3.834, -0.0, -10.537], [-5.759, 3.332, -10.537], [-1.917, 3.333, -8.325], [-3.841, 0.002, -8.206], [-5.764, 3.334, -8.206], [-0.015, 4.432, -7.463], [-1.918, 1.136, -7.463], [-3.821, 4.432, -7.463], [-1.923, 1.11, -5.104], [-3.846, -2.221, -5.104], [0.0, 4.442, -5.104], [0.0, 2.221, -4.318], [-1.923, -1.11, -4.318], [-3.846, 2.221, -4.318], [0.0, 2.221, -1.963], [-1.923, -1.11, -1.963], [-3.846, 2.221, -1.963], [-3.846, 0.0, -1.178], [0.0, 6.662, -1.178], [-1.923, 3.331, -1.178], [-3.846, 0.0, 1.178], [0.0, 6.662, 1.178], [-1.923, 3.331, 1.178], [-1.923, 1.11, 1.963], [-3.846, -2.221, 1.963], [0.0, 4.442, 1.963], [-1.923, 1.11, 4.318], [-3.846, -2.221, 4.318], [0.0, 4.442, 4.318], [0.0, 2.221, 5.104], [-1.923, -1.11, 5.104], [-3.846, 2.221, 5.104], [-1.909, 5.562, 7.464], [-5.776, -1.135, 7.464], [-3.872, 2.231, 7.463], [-3.853, -0.002, 8.205], [-1.93, 3.33, 8.205], [-5.776, 3.329, 8.323], [-3.858, -0.002, 10.538], [-1.936, 3.33, 10.538], [-0.012, -0.002, 10.712], [-1.964, 1.125, 11.502], [-0.012, 4.407, 11.503], [-3.833, 4.453, 11.504], [-3.861, -0.002, 13.49], [-1.937, 3.327, 13.493], [-3.894, 2.237, 15.264], [-0.013, 2.179, 15.265], [-1.902, -1.093, 15.265], [-1.939, 1.108, 17.038], [-3.858, -2.223, 17.039], [-0.015, 4.436, 17.039], [-0.012, -0.002, 18.807], [-1.936, 3.329, 18.808], [-3.859, -0.002, 18.808], [-3.86, 2.217, 20.584], [-0.013, 2.217, 20.583], [-1.935, -1.114, 20.583], [-1.935, 1.108, 22.361], [-3.858, -2.223, 22.361], [-0.012, 4.439, 22.363], [-0.012, -0.001, 24.132], [-1.938, 3.325, 24.131], [-3.856, -0.006, 24.131]]}, "structure_relaxed_in_r2scan": {"lattice_angstrom": [[0.0, 6.662, 0.0], [-5.77, -3.331, 0.0], [1.894, 1.114, 41.14]], "species": ["Se", "Se", "Se", "Y", "Y", "Si", "Si", "Si", "Si", "Si", "Si", "Si", "Si", "Si", "Si", "Si", "Si", "Si", "Si", "Si", "Si", "Si", "Si", "Si", "Si", "Si", "Si", "Si", "Si", "Si", "Si", "Si", "Si", "Si", "Si", "Si", "Si", "Si", "Si", "Si", "Si", "Si", "Si", "Si", "Si", "Si", "Si", "Si", "Si", "Si", "Si", "Si", "Si", "Y", "Y", "Se", "Se", "Se", "Y", "Y", "Y", "Se", "Se", "Se", "Y", "Y", "Y", "Se", "Se", "Se", "Y", "Y", "Y"], "cartesian_positions_angstrom": [[-1.918, 1.172, -15.214], [-3.808, 4.426, -15.224], [-0.048, 4.409, -15.213], [-3.832, -0.009, -13.501], [-5.75, 3.332, -13.5], [-5.744, -1.122, -11.481], [-3.873, 2.206, -11.477], [-1.92, -1.074, -11.478], [-1.918, 3.332, -10.706], [-3.844, -0.001, -10.532], [-5.765, 3.334, -10.532], [-1.925, 3.333, -8.321], [-3.846, 0.0, -8.2], [-5.769, 3.332, -8.2], [-0.015, 4.428, -7.463], [-1.919, 1.131, -7.463], [-3.823, 4.429, -7.462], [-1.923, 1.11, -5.104], [-3.846, -2.221, -5.104], [0.0, 4.442, -5.104], [0.0, 2.221, -4.318], [-1.923, -1.11, -4.318], [-3.846, 2.221, -4.318], [0.0, 2.221, -1.963], [-1.923, -1.11, -1.963], [-3.846, 2.221, -1.963], [-3.846, 0.0, -1.178], [0.0, 6.662, -1.178], [-1.923, 3.331, -1.178], [-3.846, 0.0, 1.178], [0.0, 6.662, 1.178], [-1.923, 3.331, 1.178], [-1.923, 1.11, 1.963], [-3.846, -2.221, 1.963], [0.0, 4.442, 1.963], [-1.923, 1.11, 4.318], [-3.846, -2.221, 4.318], [0.0, 4.442, 4.318], [0.0, 2.221, 5.104], [-1.923, -1.11, 5.104], [-3.846, 2.221, 5.104], [-1.91, 5.563, 7.463], [-5.775, -1.133, 7.463], [-3.871, 2.232, 7.462], [-3.848, -0.002, 8.2], [-1.924, 3.328, 8.199], [-5.77, 3.327, 8.321], [-3.85, -0.001, 10.532], [-1.929, 3.326, 10.532], [-0.006, -0.003, 10.707], [-1.95, 1.12, 11.481], [-0.004, 4.402, 11.479], [-3.82, 4.454, 11.477], [-3.862, 0.005, 13.503], [-1.944, 3.327, 13.503], [-3.886, 2.232, 15.226], [-0.006, 2.154, 15.216], [-1.876, -1.083, 15.216], [-1.916, 1.099, 16.993], [-3.848, -2.234, 16.971], [-0.004, 4.436, 16.971], [0.002, -0.007, 18.786], [-1.929, 3.32, 18.782], [-3.849, -0.007, 18.786], [-3.884, 2.231, 20.576], [-0.015, 2.22, 20.571], [-1.917, -1.122, 20.566], [-1.951, 1.116, 22.358], [-3.871, -2.211, 22.362], [-0.032, 4.447, 22.358], [-0.026, 0.004, 24.172], [-1.952, 3.343, 24.174], [-3.884, 0.01, 24.151]]}}, {"contact_face": "(111)", "contact_strains_percent": [-5.5, -5.5], "area_angstrom2": 38.4, "formula": "Se12Si48Y13", "electron_barrier_eV": 0.12, "hole_barrier_eV": 1.0, "interface_energy_J_per_m2": 0.33, "k_mesh": [6, 6, 1], "largest_force_eV_per_angstrom": 0.051, "relaxation_settled": true, "thickest_mixed_layer_angstrom": 0.0, "contact_atoms": 25, "contact_atoms_over_3.6_angstrom_from_the_semiconductors": 21, "structure_from_the_learned_potential": {"lattice_angstrom": [[0.0, 6.662, 0.0], [-5.77, -3.331, 0.0], [1.889, 3.323, 40.736]], "species": ["Se", "Se", "Se", "Y", "Y", "Si", "Si", "Si", "Si", "Si", "Si", "Si", "Si", "Si", "Si", "Si", "Si", "Si", "Si", "Si", "Si", "Si", "Si", "Si", "Si", "Si", "Si", "Si", "Si", "Si", "Si", "Si", "Si", "Si", "Si", "Si", "Si", "Si", "Si", "Si", "Si", "Si", "Si", "Si", "Si", "Si", "Si", "Si", "Si", "Si", "Si", "Si", "Si", "Y", "Y", "Se", "Se", "Se", "Y", "Y", "Y", "Se", "Se", "Se", "Y", "Y", "Y", "Se", "Se", "Se", "Y", "Y", "Y"], "cartesian_positions_angstrom": [[-3.819, 0.014, -15.044], [-1.914, 3.315, -15.045], [-0.008, 0.014, -15.044], [-3.836, 4.447, -13.254], [-5.76, 1.118, -13.252], [-1.914, -1.052, -11.427], [-0.038, 2.199, -11.43], [-3.791, 2.201, -11.425], [-5.729, 3.32, -10.588], [-1.912, 3.371, -10.587], [-3.869, -0.013, -10.588], [-1.917, 3.334, -8.23], [-3.843, 0.002, -8.23], [-5.759, 3.332, -8.23], [-1.916, 1.109, -7.465], [-5.765, 1.112, -7.463], [-3.839, 4.443, -7.463], [-1.923, 1.11, -5.104], [-3.846, -2.221, -5.104], [0.0, 4.442, -5.104], [0.0, 2.221, -4.318], [-1.923, -1.11, -4.318], [-3.846, 2.221, -4.318], [0.0, 2.221, -1.963], [-1.923, -1.11, -1.963], [-3.846, 2.221, -1.963], [-3.846, 0.0, -1.178], [0.0, 6.662, -1.178], [-1.923, 3.331, -1.178], [-3.846, 0.0, 1.178], [0.0, 6.662, 1.178], [-1.923, 3.331, 1.178], [-1.923, 1.11, 1.963], [-3.846, -2.221, 1.963], [0.0, 4.442, 1.963], [-1.923, 1.11, 4.318], [-3.846, -2.221, 4.318], [0.0, 4.442, 4.318], [0.0, 2.221, 5.104], [-1.923, -1.11, 5.104], [-3.846, 2.221, 5.104], [-3.852, 2.218, 7.462], [-5.775, -1.112, 7.462], [-1.926, 5.548, 7.465], [-5.772, 3.331, 8.226], [-3.853, -0.002, 8.226], [-1.929, 3.324, 8.229], [-5.752, -3.314, 10.585], [-3.892, 0.018, 10.584], [-1.938, 3.292, 10.588], [-0.062, 4.467, 11.423], [-1.939, 1.051, 11.427], [-3.815, -2.194, 11.427], [-3.866, 2.218, 13.253], [-0.022, 2.22, 13.254], [-0.037, -0.015, 15.045], [-1.943, 3.346, 15.047], [-3.85, -0.014, 15.048], [-1.943, 1.1, 16.832], [-0.025, 4.44, 16.832], [-3.863, -2.223, 16.832], [-0.021, 2.218, 18.588], [-3.867, 2.217, 18.588], [-1.944, -1.114, 18.594], [-3.868, -0.004, 20.366], [-1.945, 3.326, 20.366], [-0.022, -0.004, 20.366], [-1.946, 1.108, 22.15], [-0.022, 4.438, 22.144], [-3.869, -2.223, 22.15], [-0.024, 2.222, 23.904], [-3.876, 2.215, 23.905], [-1.942, -1.116, 23.904]]}, "structure_relaxed_in_r2scan": {"lattice_angstrom": [[0.0, 6.662, 0.0], [-5.77, -3.331, 0.0], [1.916, 3.315, 40.793]], "species": ["Se", "Se", "Se", "Y", "Y", "Si", "Si", "Si", "Si", "Si", "Si", "Si", "Si", "Si", "Si", "Si", "Si", "Si", "Si", "Si", "Si", "Si", "Si", "Si", "Si", "Si", "Si", "Si", "Si", "Si", "Si", "Si", "Si", "Si", "Si", "Si", "Si", "Si", "Si", "Si", "Si", "Si", "Si", "Si", "Si", "Si", "Si", "Si", "Si", "Si", "Si", "Si", "Si", "Y", "Y", "Se", "Se", "Se", "Y", "Y", "Y", "Se", "Se", "Se", "Y", "Y", "Y", "Se", "Se", "Se", "Y", "Y", "Y"], "cartesian_positions_angstrom": [[-3.795, 0.037, -15.054], [-1.924, 3.278, -15.054], [-0.033, 0.026, -15.057], [-3.854, 4.449, -13.342], [-5.775, 1.125, -13.342], [-1.926, -1.068, -11.439], [-0.033, 2.21, -11.44], [-3.81, 2.206, -11.447], [-5.736, 3.318, -10.603], [-1.92, 3.362, -10.592], [-3.868, -0.01, -10.592], [-1.921, 3.331, -8.236], [-3.841, 0.004, -8.236], [-5.771, 3.335, -8.243], [-1.916, 1.11, -7.459], [-5.762, 1.11, -7.463], [-3.841, 4.44, -7.463], [-1.923, 1.11, -5.104], [-3.846, -2.221, -5.104], [0.0, 4.442, -5.104], [0.0, 2.221, -4.318], [-1.923, -1.11, -4.318], [-3.846, 2.221, -4.318], [0.0, 2.221, -1.963], [-1.923, -1.11, -1.963], [-3.846, 2.221, -1.963], [-3.846, 0.0, -1.178], [0.0, 6.662, -1.178], [-1.923, 3.331, -1.178], [-3.846, 0.0, 1.178], [0.0, 6.662, 1.178], [-1.923, 3.331, 1.178], [-1.923, 1.11, 1.963], [-3.846, -2.221, 1.963], [0.0, 4.442, 1.963], [-1.923, 1.11, 4.318], [-3.846, -2.221, 4.318], [0.0, 4.442, 4.318], [0.0, 2.221, 5.104], [-1.923, -1.11, 5.104], [-3.846, 2.221, 5.104], [-3.856, 2.222, 7.461], [-5.778, -1.108, 7.461], [-1.932, 5.554, 7.458], [-5.777, 3.329, 8.233], [-3.849, -0.002, 8.24], [-1.928, 3.334, 8.233], [-5.754, -3.318, 10.588], [-3.887, 0.016, 10.599], [-1.933, 3.301, 10.588], [-0.044, 4.46, 11.44], [-1.928, 1.069, 11.434], [-3.819, -2.206, 11.436], [-3.852, 2.21, 13.331], [-0.003, 2.217, 13.33], [-0.066, -0.033, 15.038], [-1.936, 3.39, 15.038], [-3.827, -0.022, 15.043], [-1.948, 1.111, 16.797], [-0.022, 4.444, 16.82], [-3.869, -2.217, 16.797], [-0.023, 2.219, 18.597], [-3.866, 2.224, 18.597], [-1.952, -1.105, 18.607], [-3.859, -0.005, 20.386], [-1.933, 3.332, 20.386], [-0.015, -0.011, 20.386], [-1.924, 1.102, 22.176], [0.005, 4.426, 22.166], [-3.851, -2.234, 22.176], [0.003, 2.21, 23.978], [-3.848, 2.205, 23.978], [-1.924, -1.123, 23.955]]}}, {"contact_face": "(111)", "contact_strains_percent": [-5.5, -5.5], "area_angstrom2": 89.7, "formula": "Se28Si112Y29", "electron_barrier_eV": 0.34, "hole_barrier_eV": 0.78, "interface_energy_J_per_m2": 0.44, "k_mesh": [4, 4, 1], "largest_force_eV_per_angstrom": 0.096, "relaxation_settled": true, "thickest_mixed_layer_angstrom": 0.0, "contact_atoms": 57, "contact_atoms_over_3.6_angstrom_from_the_semiconductors": 49, "structure_from_the_learned_potential": {"lattice_angstrom": [[-1.923, 9.993, 0.0], [-7.693, -6.662, 0.0], [4.44, -0.94, 41.146]], "species": ["Se", "Se", "Se", "Se", "Se", "Se", "Se", "Y", "Y", "Y", "Y", "Si", "Si", "Si", "Si", "Si", "Si", "Si", "Si", "Si", "Si", "Si", "Si", "Si", "Si", "Si", "Si", "Si", "Si", "Si", "Si", "Si", "Si", "Si", "Si", "Si", "Si", "Si", "Si", "Si", "Si", "Si", "Si", "Si", "Si", "Si", "Si", "Si", "Si", "Si", "Si", "Si", "Si", "Si", "Si", "Si", "Si", "Si", "Si", "Si", "Si", "Si", "Si", "Si", "Si", "Si", "Si", "Si", "Si", "Si", "Si", "Si", "Si", "Si", "Si", "Si", "Si", "Si", "Si", "Si", "Si", "Si", "Si", "Si", "Si", "Si", "Si", "Si", "Si", "Si", "Si", "Si", "Si", "Si", "Si", "Si", "Si", "Si", "Si", "Si", "Si", "Si", "Si", "Si", "Si", "Si", "Si", "Si", "Si", "Si", "Si", "Si", "Si", "Si", "Si", "Si", "Si", "Si", "Si", "Si", "Si", "Si", "Si", "Y", "Y", "Y", "Y", "Se", "Se", "Se", "Se", "Se", "Se", "Se", "Y", "Y", "Y", "Y", "Y", "Y", "Y", "Se", "Se", "Se", "Se", "Se", "Se", "Se", "Y", "Y", "Y", "Y", "Y", "Y", "Y", "Se", "Se", "Se", "Se", "Se", "Se", "Se", "Y", "Y", "Y", "Y", "Y", "Y", "Y"], "cartesian_positions_angstrom": [[-8.551, -0.048, -15.272], [-8.069, 3.809, -15.264], [-4.944, 1.38, -15.26], [-5.614, -2.389, -15.319], [-2.004, -0.928, -15.268], [-1.432, 2.916, -15.27], [-4.47, 5.306, -15.185], [-5.855, 3.386, -13.533], [-3.552, -2.505, -13.39], [-7.734, -2.084, -13.288], [-1.997, 1.097, -13.165], [-7.639, 2.202, -11.576], [-5.679, -1.105, -11.504], [-1.958, 5.575, -11.516], [-7.676, -4.429, -11.455], [-3.89, 2.298, -11.426], [-5.797, 5.467, -11.385], [-1.924, -1.136, -11.364], [-7.675, 0.002, -10.681], [-9.54, 3.304, -10.672], [-1.922, 3.377, -10.593], [-5.755, -3.318, -10.596], [-3.851, 6.615, -10.594], [-3.838, 0.048, -10.581], [-5.821, 3.28, -10.472], [-7.68, -0.014, -8.3], [-1.923, 9.996, -8.29], [-1.909, 3.327, -8.237], [-5.773, -3.324, -8.236], [-3.846, 6.668, -8.237], [-3.84, 0.016, -8.226], [-5.764, 3.331, -8.154], [-1.904, 7.774, -7.484], [-7.691, -2.213, -7.464], [-1.909, 1.109, -7.465], [-3.846, -2.214, -7.465], [-7.709, 4.448, -7.459], [-5.778, 1.094, -7.452], [-3.824, 4.449, -7.451], [-7.693, -2.221, -5.104], [-1.923, 7.773, -5.104], [-5.77, 1.11, -5.104], [-7.693, 4.442, -5.104], [-1.923, 1.11, -5.104], [-3.846, 4.442, -5.104], [-3.846, -2.221, -5.104], [-5.77, -1.11, -4.318], [-7.693, 2.221, -4.318], [-3.846, 2.221, -4.318], [-5.77, 5.552, -4.318], [-7.693, -4.442, -4.318], [-1.923, 5.552, -4.318], [-1.923, -1.11, -4.318], [-5.77, -1.11, -1.963], [-7.693, 2.221, -1.963], [-3.846, 2.221, -1.963], [-5.77, 5.552, -1.963], [-7.693, -4.442, -1.963], [-1.923, 5.552, -1.963], [-1.923, -1.11, -1.963], [-3.846, 0.0, -1.178], [-5.77, 3.331, -1.178], [-1.923, 3.331, -1.178], [-3.846, 6.662, -1.178], [-5.77, -3.331, -1.178], [-7.693, 0.0, -1.178], [-1.923, 9.993, -1.178], [-3.846, 0.0, 1.178], [-5.77, 3.331, 1.178], [-1.923, 3.331, 1.178], [-3.846, 6.662, 1.178], [-5.77, -3.331, 1.178], [-7.693, 0.0, 1.178], [-1.923, 9.993, 1.178], [-1.923, 1.11, 1.963], [-3.846, 4.442, 1.963], [-7.693, -2.221, 1.963], [-1.923, 7.773, 1.963], [-3.846, -2.221, 1.963], [-5.77, 1.11, 1.963], [-7.693, 4.442, 1.963], [-1.923, 1.11, 4.318], [-3.846, 4.442, 4.318], [-7.693, -2.221, 4.318], [-1.923, 7.773, 4.318], [-3.846, -2.221, 4.318], [-5.77, 1.11, 4.318], [-7.693, 4.442, 4.318], [-7.693, -4.442, 5.104], [-1.923, 5.552, 5.104], [-5.77, -1.11, 5.104], [-7.693, 2.221, 5.104], [-1.923, -1.11, 5.104], [-3.846, 2.221, 5.104], [-5.77, 5.552, 5.104], [-7.715, 2.213, 7.453], [-5.762, 5.568, 7.452], [-3.83, 2.211, 7.46], [-7.712, -4.443, 7.465], [-5.769, -1.117, 7.467], [-1.928, -1.122, 7.464], [-1.943, 5.552, 7.487], [-5.774, 3.33, 8.15], [-5.78, -3.349, 8.217], [-7.693, -0.006, 8.236], [-0.017, 0.0, 8.233], [-3.84, -0.01, 8.241], [-1.927, 3.33, 8.289], [-3.862, 6.674, 8.303], [-5.719, 3.38, 10.467], [-5.788, -3.378, 10.57], [-7.694, 0.048, 10.597], [-1.938, 9.945, 10.592], [-3.863, -0.013, 10.607], [-2.005, 3.361, 10.674], [-3.879, 6.662, 10.689], [-7.7, -2.201, 11.364], [-5.748, 1.196, 11.387], [-7.659, 4.36, 11.402], [-1.939, 1.109, 11.465], [-3.959, -2.229, 11.513], [-1.9, 7.748, 11.526], [-3.909, 4.458, 11.581], [-7.582, -4.43, 13.19], [-1.923, -1.235, 13.282], [-6.162, -0.78, 13.423], [-5.737, 3.299, 13.522], [-7.152, 1.389, 15.184], [-0.578, 0.438, 15.283], [-7.708, -2.379, 15.266], [-6.694, 5.303, 15.238], [-4.078, -0.919, 15.311], [-3.072, 6.726, 15.28], [-3.556, 2.874, 15.279], [-7.959, 3.469, 17.006], [-4.439, 4.954, 16.966], [-5.503, -2.688, 17.05], [-8.555, -0.288, 16.977], [-1.936, -1.268, 17.097], [-4.964, 1.15, 17.032], [-1.416, 2.552, 17.022], [-1.639, 8.416, 18.808], [-5.784, 3.208, 18.793], [-6.892, -4.443, 18.776], [-2.235, 4.63, 18.768], [-5.242, 6.98, 18.82], [-6.36, -0.611, 18.786], [-2.769, 0.822, 18.814], [-6.63, 5.251, 20.573], [-3.029, 6.676, 20.576], [-4.161, -0.931, 20.567], [-7.146, 1.454, 20.585], [-0.554, 0.495, 20.57], [-3.593, 2.873, 20.572], [-7.733, -2.373, 20.558], [-7.983, 3.53, 22.372], [-4.415, 4.925, 22.337], [-5.547, -2.669, 22.34], [-8.518, -0.307, 22.363], [-1.947, -1.23, 22.325], [-4.953, 1.12, 22.378], [-1.401, 2.538, 22.357], [-5.252, 7.01, 24.049], [-1.686, 8.435, 24.088], [-2.759, 0.789, 24.181], [-5.77, 3.193, 24.131], [-6.92, -4.387, 24.145], [-2.225, 4.59, 24.12], [-6.318, -0.63, 24.172]]}, "structure_relaxed_in_r2scan": {"lattice_angstrom": [[-1.923, 9.993, 0.0], [-7.693, -6.662, 0.0], [4.377, -0.919, 41.143]], "species": ["Se", "Se", "Se", "Se", "Se", "Se", "Se", "Y", "Y", "Y", "Y", "Si", "Si", "Si", "Si", "Si", "Si", "Si", "Si", "Si", "Si", "Si", "Si", "Si", "Si", "Si", "Si", "Si", "Si", "Si", "Si", "Si", "Si", "Si", "Si", "Si", "Si", "Si", "Si", "Si", "Si", "Si", "Si", "Si", "Si", "Si", "Si", "Si", "Si", "Si", "Si", "Si", "Si", "Si", "Si", "Si", "Si", "Si", "Si", "Si", "Si", "Si", "Si", "Si", "Si", "Si", "Si", "Si", "Si", "Si", "Si", "Si", "Si", "Si", "Si", "Si", "Si", "Si", "Si", "Si", "Si", "Si", "Si", "Si", "Si", "Si", "Si", "Si", "Si", "Si", "Si", "Si", "Si", "Si", "Si", "Si", "Si", "Si", "Si", "Si", "Si", "Si", "Si", "Si", "Si", "Si", "Si", "Si", "Si", "Si", "Si", "Si", "Si", "Si", "Si", "Si", "Si", "Si", "Si", "Si", "Si", "Si", "Si", "Y", "Y", "Y", "Y", "Se", "Se", "Se", "Se", "Se", "Se", "Se", "Y", "Y", "Y", "Y", "Y", "Y", "Y", "Se", "Se", "Se", "Se", "Se", "Se", "Se", "Y", "Y", "Y", "Y", "Y", "Y", "Y", "Se", "Se", "Se", "Se", "Se", "Se", "Se", "Y", "Y", "Y", "Y", "Y", "Y", "Y"], "cartesian_positions_angstrom": [[-8.521, -0.051, -15.258], [-8.023, 3.804, -15.253], [-4.898, 1.349, -15.207], [-5.573, -2.403, -15.297], [-1.952, -0.94, -15.255], [-1.38, 2.909, -15.262], [-4.42, 5.276, -15.169], [-5.83, 3.381, -13.551], [-3.484, -2.554, -13.434], [-7.711, -2.054, -13.288], [-2.06, 1.108, -13.201], [-7.67, 2.197, -11.591], [-5.678, -1.1, -11.491], [-1.977, 5.572, -11.522], [-7.701, -4.422, -11.464], [-3.896, 2.295, -11.387], [-5.822, 5.476, -11.376], [-1.938, -1.122, -11.373], [-7.687, 0.0, -10.683], [-9.559, 3.313, -10.68], [-1.932, 3.38, -10.578], [-5.777, -3.313, -10.597], [-3.866, 6.625, -10.604], [-3.84, 0.045, -10.562], [-5.85, 3.276, -10.49], [-7.686, -0.012, -8.308], [-1.932, 9.995, -8.298], [-1.918, 3.329, -8.235], [-5.789, -3.328, -8.238], [-3.852, 6.669, -8.246], [-3.852, 0.017, -8.217], [-5.771, 3.335, -8.166], [-1.91, 7.774, -7.49], [-7.699, -2.21, -7.457], [-1.913, 1.11, -7.461], [-3.855, -2.217, -7.466], [-7.716, 4.444, -7.461], [-5.787, 1.098, -7.451], [-3.833, 4.449, -7.453], [-7.693, -2.221, -5.104], [-1.923, 7.773, -5.104], [-5.77, 1.11, -5.104], [-7.693, 4.442, -5.104], [-1.923, 1.11, -5.104], [-3.846, 4.442, -5.104], [-3.846, -2.221, -5.104], [-5.77, -1.11, -4.318], [-7.693, 2.221, -4.318], [-3.846, 2.221, -4.318], [-5.77, 5.552, -4.318], [-7.693, -4.442, -4.318], [-1.923, 5.552, -4.318], [-1.923, -1.11, -4.318], [-5.77, -1.11, -1.963], [-7.693, 2.221, -1.963], [-3.846, 2.221, -1.963], [-5.77, 5.552, -1.963], [-7.693, -4.442, -1.963], [-1.923, 5.552, -1.963], [-1.923, -1.11, -1.963], [-3.846, 0.0, -1.178], [-5.77, 3.331, -1.178], [-1.923, 3.331, -1.178], [-3.846, 6.662, -1.178], [-5.77, -3.331, -1.178], [-7.693, 0.0, -1.178], [-1.923, 9.993, -1.178], [-3.846, 0.0, 1.178], [-5.77, 3.331, 1.178], [-1.923, 3.331, 1.178], [-3.846, 6.662, 1.178], [-5.77, -3.331, 1.178], [-7.693, 0.0, 1.178], [-1.923, 9.993, 1.178], [-1.923, 1.11, 1.963], [-3.846, 4.442, 1.963], [-7.693, -2.221, 1.963], [-1.923, 7.773, 1.963], [-3.846, -2.221, 1.963], [-5.77, 1.11, 1.963], [-7.693, 4.442, 1.963], [-1.923, 1.11, 4.318], [-3.846, 4.442, 4.318], [-7.693, -2.221, 4.318], [-1.923, 7.773, 4.318], [-3.846, -2.221, 4.318], [-5.77, 1.11, 4.318], [-7.693, 4.442, 4.318], [-7.693, -4.442, 5.104], [-1.923, 5.552, 5.104], [-5.77, -1.11, 5.104], [-7.693, 2.221, 5.104], [-1.923, -1.11, 5.104], [-3.846, 2.221, 5.104], [-5.77, 5.552, 5.104], [-7.708, 2.212, 7.454], [-5.754, 5.563, 7.452], [-3.825, 2.217, 7.46], [-7.706, -4.441, 7.46], [-5.763, -1.114, 7.467], [-1.92, -1.122, 7.457], [-1.94, 5.55, 7.49], [-5.77, 3.326, 8.164], [-5.767, -3.349, 8.214], [-7.691, -0.009, 8.248], [-0.009, 0.002, 8.232], [-3.828, -0.004, 8.241], [-1.918, 3.329, 8.299], [-3.856, 6.675, 8.308], [-5.693, 3.382, 10.487], [-5.784, -3.375, 10.559], [-7.682, 0.036, 10.609], [-1.922, 9.943, 10.575], [-3.839, -0.017, 10.601], [-1.988, 3.35, 10.681], [-3.862, 6.662, 10.684], [-7.685, -2.215, 11.375], [-5.722, 1.184, 11.379], [-7.65, 4.365, 11.374], [-1.912, 1.097, 11.468], [-3.949, -2.232, 11.491], [-1.88, 7.754, 11.525], [-3.878, 4.464, 11.592], [-7.529, -4.441, 13.223], [-1.931, -1.268, 13.282], [-6.187, -0.756, 13.451], [-5.74, 3.289, 13.542], [-7.165, 1.403, 15.168], [-0.593, 0.434, 15.269], [-7.717, -2.38, 15.257], [-6.695, 5.323, 15.194], [-4.086, -0.917, 15.294], [-3.066, 6.723, 15.261], [-3.563, 2.869, 15.262], [-7.97, 3.488, 16.976], [-4.443, 4.97, 16.932], [-5.505, -2.685, 17.025], [-8.562, -0.275, 16.953], [-1.949, -1.258, 17.074], [-4.961, 1.153, 17.003], [-1.422, 2.56, 17.001], [-1.651, 8.422, 18.795], [-5.793, 3.209, 18.776], [-6.908, -4.44, 18.763], [-2.248, 4.634, 18.753], [-5.249, 6.98, 18.808], [-6.368, -0.609, 18.77], [-2.776, 0.823, 18.806], [-6.646, 5.254, 20.567], [-3.04, 6.681, 20.58], [-4.166, -0.93, 20.566], [-7.157, 1.453, 20.59], [-0.558, 0.499, 20.578], [-3.602, 2.876, 20.572], [-7.739, -2.365, 20.556], [-7.988, 3.53, 22.38], [-4.429, 4.928, 22.339], [-5.554, -2.671, 22.349], [-8.53, -0.302, 22.373], [-1.957, -1.228, 22.335], [-4.958, 1.12, 22.391], [-1.413, 2.542, 22.367], [-5.259, 7.01, 24.07], [-1.701, 8.437, 24.114], [-2.768, 0.783, 24.211], [-5.784, 3.195, 24.146], [-6.928, -4.396, 24.166], [-2.245, 4.598, 24.141], [-6.335, -0.634, 24.19]]}}], "notes_on_the_results": {"notes": ["the search could add or remove atoms at the chemical potentials given, as if from a reservoir, and the interface energy includes what that gained; had the two crystals been their only source, with pure elements left over, the same cells would give 0.68 J/m², or less if those elements reacted in turn"]}, "run_times": ["structure search with the learned potential PET-MAD, 3 runs (73 to 169 atoms): 457 to 567 s each on 16 vCPUs (AMD EPYC, Intel Xeon).", "r²SCAN relaxation in our DFT code, 3 runs (73 to 169 atoms): 52 to 118 s each on 16 vCPUs (AMD EPYC, Intel Xeon).", "r²SCAN single point in our DFT code (73 atoms): 152 s on 16 vCPUs (AMD EPYC).", "r²SCAN single point in our DFT code, 2 runs (73 to 169 atoms): 68 to 446 s each on 16 vCPUs (AMD EPYC, Intel Xeon)."]}